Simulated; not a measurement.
{"material": "amorphous SiO₂/largely crystalline HfO₂ with an oxide layer of 50% Ca and 50% V", "family": "dipole layers between amorphous silica and largely crystalline hafnia", "design": {"dopant": "V", "codopant": "Ca", "share": 50}, "added_cations_1e14_per_cm2": {"Ca": 3.63, "V": 3.63}, "method": "Learned potentials made this structure. NEP89 quenched the two films, and PET-MAD relaxed them, and then, with every mass set to 25 u, melted the middle of the stack at 5000 K, held it at 3200 K for 4.5 ps, cooled it to 1400 K in 9 ps and then to 100 K, and relaxed it. r²SCAN at 500 eV (PAW, Γ point, dipole correction) then relaxed it for up to 12 steps, towards 0.12 eV/Å. Atoms tagged 0 stayed where the potentials put them, and those tagged 2 moved as one body. The undoped stacks' and crystalline oxides' values were calculated beforehand in the DFT code, with the same PAW files. A threshold shift is the vacuum step of a blank, which is the same stack with a layer of HfO₂, less this stack's.", "check_against_measurements": "This method missed its check: for six elements, differences between mean shifts were 0.32 V off, where 0.25 was allowed and predicting no change gives 0.44. That supports a large change's direction, and not its size. The other quantities are unchecked. No measured shift was compared for Ca. No measured shift was compared for V.", "limits": "There is no silicon channel, gate metal or fixed charge, and the layer was put at the interface by hand. The potentials have no explicit long-range electrostatics. PET-MAD's energies favour large dipoles more than r²SCAN's do, so it probably exaggerates differences between layers. The slab's free faces can set its gap. The melt's height is fixed by an assumed volume for each oxide, which the added thickness mostly repeats.", "note": "This is one small glass. Its step scatters from glass to glass by 0.6 to 1.2 V, depending on the layer, so only the mean of many is a prediction. A state's shares are as the DFT code divides it among the atoms, and another division would give other shares.", "zero_of_the_shifts": "The blank only adds HfO₂ to HfO₂, which should shift nothing, yet its vacuum step lies 0.26 ± 0.05 V from that of the stack with no layer, for an unknown cause. So the zero of these shifts is unsure by about that much, and those from the blank were mostly more negative than the measured ones.", "threshold_shift_of_all_cells_V": {"mean": -0.454, "standard_error": 0.074, "cells": 126, "mean_from_the_stack_with_no_layer": -0.197}, "r2SCAN": {"vacuum_step_hafnia_less_silica_eV": -0.886, "slab_gap_eV": 2.548, "highest_filled_state_shares": {"O": 0.96, "Si": 0.01, "Hf": 0.0, "V": 0.02, "Ca": 0.01}, "lowest_empty_state_shares": {"O": 0.26, "Si": 0.0, "Hf": 0.04, "V": 0.7, "Ca": 0.0}, "threshold_shift_V": -0.38, "largest_force_left_eV_per_angstrom": 0.688, "dopants": {"Ca": {"effective_coordination_number": 4.89, "oxygen_bond_angstrom": 2.351, "share_of_its_oxygens_on_Si": 0.28, "share_of_its_oxygens_on_Hf": 0.44}, "V": {"effective_coordination_number": 3.51, "oxygen_bond_angstrom": 1.703, "share_of_its_oxygens_on_Si": 0.25, "share_of_its_oxygens_on_Hf": 0.31}}, "Si_O_Si_bridges": 45, "oxygens_on_one_Si": 6, "O_O_bonds": 0}, "structure_from_the_learned_potentials": {"cell_angstrom": [10.5, 10.5, 29.0], "elements": "O O Si O O O O O O Si Si O Si Si Si O O O Si O O O Si O O O Si Si O O Si O O O Si O Si O O Si O O O O O Si O Si O Si Si O O Si Si Si O O O O O Si O O O O Si Si O O O O Hf O O Hf Hf O O Hf O O O Hf O O O O O O O O O Hf O O O Hf Hf O O Hf O Hf O O Hf O Hf O Hf O O O Hf O Hf Hf O O O O O Hf Hf O Hf Hf Hf Hf O O O O O O Hf O O O O Hf O O O O O O O O V O O V V V Ca O O O O Ca Ca O Ca O", "tags": "0111101110000010111110111110000101101110001000100110001101101110110101012112212111112221121122221122211112222121211112222211211211111122112222221111111111111111111111", "positions_angstrom": [[4.499, 5.243, 7.904], [1.982, 2.7, 9.607], [5.422, 4.224, 11.556], [9.382, 0.231, 14.182], [6.051, 8.301, 11.67], [5.368, 9.921, 7.734], [6.482, 2.995, 11.778], [10.016, 0.212, 9.741], [10.35, 5.705, 10.288], [0.792, 3.009, 8.555], [7.914, 2.068, 6.28], [8.447, 5.785, 8.414], [2.76, 0.124, 5.54], [0.438, 2.083, 5.77], [9.167, 6.564, 9.631], [2.792, 8.955, 5.127], [2.104, 4.841, 11.149], [9.811, 8.055, 9.341], [1.049, 6.035, 11.324], [7.994, 6.854, 10.717], [9.422, 9.256, 11.811], [0.823, 3.657, 5.385], [3.08, 8.157, 10.588], [5.78, 1.274, 9.672], [7.65, 9.311, 9.861], [8.026, 1.326, 10.81], [0.875, 1.696, 12.878], [3.788, 9.513, 7.928], [1.086, 4.467, 7.836], [6.609, 2.054, 5.275], [2.963, 7.455, 5.957], [3.772, 6.784, 10.073], [4.731, 3.863, 5.65], [5.709, 0.421, 12.022], [4.984, 6.087, 9.25], [4.02, 1.155, 5.121], [2.576, 3.311, 10.982], [1.629, 7.552, 11.061], [5.993, 7.376, 9.073], [8.201, 5.135, 6.957], [9.337, 1.757, 5.527], [6.716, 5.608, 6.388], [1.042, 0.045, 12.862], [8.079, 3.522, 6.984], [2.84, 0.066, 7.159], [6.01, 0.874, 8.15], [5.791, 5.082, 10.223], [5.057, 2.26, 5.808], [9.622, 5.495, 6.186], [9.536, 1.634, 10.395], [6.468, 1.521, 11.097], [3.342, 8.028, 7.434], [1.396, 0.926, 5.08], [5.08, 5.308, 6.375], [5.132, 9.43, 12.357], [10.138, 9.694, 13.207], [7.493, 1.018, 7.471], [3.621, 8.914, 11.958], [5.339, 5.136, 12.854], [1.676, 6.366, 5.974], [4.158, 3.345, 11.032], [6.868, 7.955, 10.322], [9.88, 2.839, 9.369], [4.261, 6.503, 5.577], [3.32, 9.359, 9.505], [0.518, 5.828, 12.83], [0.707, 5.04, 6.324], [9.265, 9.346, 10.186], [0.707, 1.94, 7.352], [2.204, 2.395, 12.264], [5.08, 1.998, 7.421], [10.177, 2.031, 11.82], [9.055, 4.662, 22.381], [5.625, 7.26, 19.262], [8.78, 5.643, 14.316], [3.803, 2.075, 23.487], [7.303, 2.076, 23.489], [0.079, 8.316, 13.974], [5.552, 6.024, 23.862], [0.363, 0.864, 19.861], [2.061, 10.205, 20.344], [0.523, 7.759, 18.594], [3.103, 6.485, 13.984], [9.091, 8.808, 18.462], [0.299, 8.798, 22.105], [9.056, 3.22, 23.911], [3.803, 8.798, 22.102], [4.001, 2.26, 18.136], [5.444, 6.978, 15.348], [3.807, 6.076, 21.903], [0.41, 10.349, 18.13], [9.12, 10.132, 20.249], [7.297, 8.797, 22.104], [9.048, 9.91, 22.388], [7.301, 6.078, 21.903], [9.048, 0.776, 23.861], [2.033, 5.2, 20.161], [0.112, 6.079, 19.773], [5.551, 9.914, 22.391], [7.308, 3.548, 22.095], [2.052, 3.217, 23.905], [8.882, 3.413, 18.216], [5.443, 10.189, 20.227], [7.212, 0.805, 19.718], [9.014, 4.827, 20.167], [0.303, 6.078, 21.902], [5.556, 4.664, 22.38], [5.552, 0.779, 23.868], [0.3, 7.321, 23.491], [9.041, 7.372, 20.1], [3.802, 7.322, 23.491], [7.264, 4.692, 18.201], [9.047, 8.466, 23.916], [5.624, 4.885, 20.278], [10.228, 0.428, 16.121], [2.993, 7.86, 19.225], [5.593, 3.494, 18.717], [0.301, 2.075, 23.485], [2.051, 6.022, 23.858], [3.805, 3.546, 22.093], [2.051, 0.775, 23.858], [0.299, 0.827, 21.902], [7.912, 7.277, 17.897], [7.387, 6.263, 19.581], [7.298, 7.322, 23.492], [0.254, 4.547, 18.283], [2.162, 3.753, 18.435], [2.051, 9.909, 22.386], [3.137, 1.229, 16.498], [4.029, 6.233, 19.809], [5.03, 9.541, 13.966], [3.983, 1.663, 14.641], [5.49, 2.173, 20.174], [4.207, 4.518, 15.344], [3.809, 0.827, 21.904], [2.051, 8.465, 23.914], [3.826, 0.849, 19.791], [7.106, 2.215, 18.22], [7.299, 0.828, 21.905], [0.303, 3.547, 22.091], [5.548, 8.469, 23.92], [2.055, 4.661, 22.38], [9.052, 6.024, 23.86], [5.554, 3.222, 23.906], [9.296, 9.297, 16.501], [2.398, 8.223, 16.703], [9.259, 2.098, 19.612], [0.595, 5.903, 15.5], [9.368, 2.269, 16.578], [1.678, 0.138, 15.655], [4.623, 5.846, 14.434], [1.989, 2.889, 16.637], [7.374, 9.908, 18.361], [2.031, 8.783, 18.18], [10.184, 6.476, 14.274], [5.392, 0.7, 14.757], [6.068, 8.359, 17.219], [0.495, 2.484, 14.21], [6.781, 1.563, 14.533], [3.118, 10.347, 18.064], [3.897, 4.852, 18.341], [2.022, 4.236, 14.725], [2.495, 8.644, 14.393], [5.16, 0.226, 16.354], [8.714, 2.79, 14.373], [1.898, 2.247, 19.684]]}, "structure_after_r2SCAN": {"cell_angstrom": [10.5, 10.5, 29.0], "elements": "O O Si O O O O O O Si Si O Si Si Si O O O Si O O O Si O O O Si Si O O Si O O O Si O Si O O Si O O O O O Si O Si O Si Si O O Si Si Si O O O O O Si O O O O Si Si O O O O Hf O O Hf Hf O O Hf O O O Hf O O O O O O O O O Hf O O O Hf Hf O O Hf O Hf O O Hf O Hf O Hf O O O Hf O Hf Hf O O O O O Hf Hf O Hf Hf Hf Hf O O O O O O Hf O O O O Hf O O O O O O O O V O O V V V Ca O O O O Ca Ca O Ca O", "tags": "0111101110000010111110111110000101101110001000100110001101101110110101012112212111112221121122221122211112222121211112222211211211111122112222221111111111111111111111", "positions_angstrom": [[4.499, 5.243, 7.904], [1.97, 2.773, 9.617], [5.45, 4.2, 11.479], [9.632, -0.183, 14.194], [6.106, 8.175, 11.544], [5.368, 9.921, 7.734], [6.37, 2.889, 11.761], [10.065, 0.144, 9.727], [10.394, 5.615, 10.314], [0.792, 3.009, 8.555], [7.914, 2.068, 6.28], [8.447, 5.785, 8.414], [2.76, 0.124, 5.54], [0.438, 2.083, 5.77], [9.255, 6.49, 9.621], [2.792, 8.955, 5.127], [1.907, 4.722, 11.509], [9.923, 7.965, 9.29], [0.908, 5.991, 11.539], [8.081, 6.814, 10.686], [9.644, 9.066, 11.767], [0.823, 3.657, 5.385], [3.077, 8.047, 10.588], [5.848, 1.221, 9.681], [7.772, 9.244, 9.838], [8.109, 1.308, 10.906], [1.115, 1.536, 12.755], [3.788, 9.513, 7.928], [1.086, 4.467, 7.836], [6.609, 2.054, 5.275], [2.963, 7.455, 5.957], [3.815, 6.69, 10.083], [4.731, 3.863, 5.65], [5.785, 0.277, 12.002], [5.044, 6.048, 9.247], [4.02, 1.155, 5.121], [2.566, 3.343, 11.015], [1.667, 7.428, 11.132], [6.041, 7.336, 8.997], [8.201, 5.135, 6.957], [9.337, 1.757, 5.527], [6.716, 5.608, 6.388], [1.241, -0.094, 12.688], [8.079, 3.522, 6.984], [2.84, 0.066, 7.159], [6.01, 0.874, 8.15], [5.947, 5.094, 10.208], [5.057, 2.26, 5.808], [9.622, 5.495, 6.186], [9.61, 1.565, 10.399], [6.527, 1.424, 11.115], [3.342, 8.028, 7.434], [1.396, 0.926, 5.08], [5.08, 5.308, 6.375], [5.217, 9.274, 12.271], [10.479, 9.451, 13.109], [7.493, 1.018, 7.471], [3.688, 8.77, 11.953], [5.348, 5.048, 12.83], [1.676, 6.366, 5.974], [4.119, 3.578, 10.819], [6.963, 7.882, 10.228], [9.876, 2.777, 9.356], [4.261, 6.503, 5.577], [3.32, 9.278, 9.51], [0.137, 6.058, 12.916], [0.707, 5.04, 6.324], [9.39, 9.239, 10.162], [0.707, 1.94, 7.352], [2.459, 2.186, 12.152], [5.08, 1.998, 7.421], [10.378, 1.934, 11.76], [9.318, 3.577, 22.31], [5.914, 6.278, 19.354], [8.48, 6.426, 14.442], [4.067, 0.99, 23.416], [7.567, 0.991, 23.418], [0.532, 8.245, 14.029], [5.816, 4.94, 23.791], [0.6, -0.238, 19.792], [2.323, 9.085, 20.229], [0.849, 6.76, 18.67], [2.954, 5.896, 13.985], [9.352, 7.676, 18.286], [0.563, 7.714, 22.034], [9.32, 2.135, 23.84], [4.066, 7.713, 22.031], [4.208, 1.317, 18.221], [5.087, 6.799, 15.293], [4.071, 4.991, 21.832], [0.609, 9.289, 18.016], [9.374, 9.023, 20.165], [7.561, 7.712, 22.033], [9.311, 8.826, 22.317], [7.565, 4.993, 21.832], [9.312, -0.309, 23.79], [2.312, 4.208, 20.118], [0.382, 5.043, 19.73], [5.814, 8.83, 22.32], [7.571, 2.463, 22.024], [2.316, 2.133, 23.834], [9.195, 2.356, 18.268], [5.731, 9.112, 20.047], [7.544, -0.248, 19.63], [9.276, 3.775, 20.119], [0.567, 4.994, 21.831], [5.819, 3.579, 22.309], [5.816, -0.306, 23.797], [0.564, 6.236, 23.42], [9.273, 6.317, 19.931], [4.065, 6.237, 23.42], [7.564, 3.657, 18.13], [9.311, 7.381, 23.845], [5.908, 3.853, 20.22], [10.567, -0.672, 16.003], [3.422, 6.799, 18.834], [5.887, 2.462, 18.713], [0.565, 0.99, 23.414], [2.315, 4.938, 23.787], [4.069, 2.462, 22.022], [2.315, -0.309, 23.787], [0.563, -0.258, 21.831], [8.001, 6.326, 17.79], [7.619, 5.222, 19.49], [7.562, 6.237, 23.421], [0.527, 3.549, 18.266], [2.452, 2.767, 18.501], [2.315, 8.825, 22.315], [3.401, 0.495, 16.484], [4.306, 5.246, 19.755], [5.25, 9.161, 13.879], [4.326, 1.16, 14.783], [5.797, 1.098, 20.132], [4.301, 4.149, 15.363], [4.073, -0.258, 21.833], [2.315, 7.38, 23.843], [4.104, -0.206, 19.73], [7.409, 1.197, 18.198], [7.562, -0.257, 21.834], [0.567, 2.463, 22.02], [5.812, 7.384, 23.849], [2.319, 3.577, 22.309], [9.315, 4.94, 23.789], [5.818, 2.137, 23.835], [9.851, 7.971, 16.202], [2.306, 7.426, 16.549], [9.49, 1.022, 19.664], [0.185, 5.317, 15.535], [9.798, 1.186, 16.685], [1.989, -0.518, 15.613], [4.534, 5.474, 14.416], [2.317, 2.17, 16.637], [7.803, 8.975, 18.13], [2.274, 7.839, 18.104], [10.054, 6.583, 14.636], [5.697, 0.151, 14.853], [6.123, 7.581, 17.374], [0.758, 2.23, 14.138], [7.082, 1.019, 14.69], [3.391, 9.388, 17.962], [4.206, 3.853, 18.327], [1.957, 3.93, 15.038], [2.949, 8.1, 14.406], [5.421, -0.493, 16.387], [9.11, 1.969, 14.616], [2.084, 1.172, 19.624]]}, "run_times": ["melt and quench of 2 cells with the learned potential PET-MAD, 64 runs (166 atoms): 2,355 to 5,177 s each on 4 vCPUs (AMD EPYC, Intel Xeon).", "r²SCAN relaxation, 128 runs (166 atoms): 123 to 894 s each on 16 vCPUs (AMD EPYC, Intel Xeon).", "HSE06 single point, 4 runs (166 atoms): 862 to 1,132 s each on 16 vCPUs (Intel Xeon)."]}